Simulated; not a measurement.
{"formula": "K4CuV5O15Cl", "space_group": "P4", "property": "effective masses", "method": {"name": "r²SCAN without spin–orbit coupling or phonons, as the bare bands' conductivity masses, averaged over each edge's carriers at 300 K", "program": "The DFT code and BoltzTraP2 26.3.1", "known_error": "We have no test on magnets or on bands as narrow as its electrons', whose masses depend strongly on the functional, and whose real carriers often hop as small polarons."}, "notes": ["A carrier's mass is the harmonic mean over directions.", "The distance to the next band is the least at one k-point, among the states within 0.1 eV of the edge.", "A density-of-states mass is that of one band with both spins which would hold as many carriers.", "The moments are held in their order, which a real crystal may have lost at 300 K. Another order, even of nearly the same energy, can halve or double a heavy mass.", "Values are capped at 50 mₑ. A heavier mass is only rough, and the interpolation's noise can make it far too light.", "The remaining notes are on the crystal's structure and ground state.", "r²SCAN can choose the wrong magnetic order, or give one to a crystal that really has none."], "caution": "Some of these results are doubtful; see the notes after them.", "structure": {"cell": {"a": 8.841, "c": 5.466}, "sites": [["K", "4d", 0.1533, 0.3149, 0], ["Cu", "1a", 0, 0, 0.4069], ["V", "1b", 0.5, 0.5, 0.4377], ["V", "4d", 0.138, 0.6303, 0.4703], ["O", "1b", 0.5, 0.5, 0.7268], ["O", "2c", 0, 0.5, 0.3507], ["O", "4d", 0.0929, 0.8028, 0.3686], ["O", "4d", 0.1396, 0.622, 0.7687], ["O", "4d", 0.3143, 0.5836, 0.3455], ["Cl", "1a", 0, 0, 0.8707]], "relaxed_in": "r²SCAN", "starting_structure": "a measured one from the Crystallography Open Database"}, "values": {"electron_mass_mₑ": 20, "electron_masses_by_direction_mₑ": {"in the ab plane": 14, "along c": "over 50"}, "electron_density_of_states_mass_mₑ": 11, "effective_density_of_conduction_states_at_300_K_per_cm3": 9.1e+20, "conduction_bottom_at": "Z", "distance_to_the_next_conduction_band_of_its_spin_eV": 0.04, "distance_to_the_conduction_bottom_of_the_other_spin_eV": 0.02, "hole_mass_mₑ": 1.9, "hole_masses_by_direction_mₑ": {"in the ab plane": "over 50", "along c": 0.65}, "hole_density_of_states_mass_mₑ": 4.1, "effective_density_of_valence_states_at_300_K_per_cm3": 2.1e+20, "valence_top_at": "A", "distance_to_the_next_valence_band_of_its_spin_eV": 1.33, "distance_to_the_valence_top_of_the_other_spin_eV": 0.5}, "ground_state": {"method": "r²SCAN", "program": "dft", "energy_above_hull_meV_per_atom": 0, "magnetic_order": "ferromagnetic", "kind_of_order_is_decided_in_this_method": false}, "notes_on_the_results": {"notes": ["Electrons, whose edge lies at Z: 13.5 mₑ in the ab plane and 1300 along c, with a harmonic mean of 20.1. Their density-of-states mass, that of one band with both spins which would hold as many carriers as all their valleys do, is 10.9 mₑ. At the edge's own wavevector, the next band of its spin lies 0.13 eV higher. Among the states within 0.1 eV of the edge, that vertical distance falls to about 0.04 eV. The other spin's edge lies about 0.02 eV higher.", "The valence band comes within 0.02 eV of its top at Z too.", "Holes, whose edge lies at A: 1700 mₑ in the ab plane and 0.65 along c, with a harmonic mean of 1.94. Their band comes within 0.02 eV of that edge at Z, where the gap counts as direct. Their density-of-states mass, that of one band with both spins which would hold as many carriers as all their valleys do, is 4.11 mₑ. At the edge's own wavevector, the next band of its spin lies 1.45 eV lower. Among the states within 0.1 eV of the edge, that vertical distance falls to about 1.33 eV. The other spin's edge lies about 0.50 eV lower.", "The gap of these bands, 0.65 eV, is well under HSE06's, 2.31, but HSE06 can overstate the gaps of such compounds, so either may be the nearer.", "The remaining notes are on the crystal's structure and ground state.", "The magnetic order is undecided, since the lowest states are too close to rank with confidence.", "The gap depends on the order: in r²SCAN and on the same k-points, another state, with opposed spins and no net moment, has a gap that is 0.20 eV wider.", "Without a U, the gap in r²SCAN of a compound with moments on an open d shell can be several times too narrow."]}, "run_times": {"this_property": ["r²SCAN single point with band energies, 5 runs (26 atoms, 90 k-points, spin-polarised): from 44 s (bands at 26 k-points) to 2.8 min (bands at 320 k-points) on 16 vCPUs (AMD EPYC), summing to 9.6 min.", "BoltzTraP2, band interpolation and Boltzmann transport (26 atoms, 5 bands, 351 irreducible k-points): 3 s on 4 vCPUs (Intel Xeon).", "Together these used 2.6 vCPU-hours."]}}